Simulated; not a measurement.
{"formula": "LaYIn", "space_group": "P6_3/mmc", "property": "electric field gradients and quadrupole couplings", "method": {"name": "r²SCAN", "program": "dft", "known_error": "In our tests on 74 crystals, none a known magnet or with a U, 83 quadrupole couplings lay typically 10% from the measured ones, but small ones can be far off, and in four salts with nearly degenerate d orbitals Fe's Mössbauer splittings were mostly 1.6 to 3 times too large."}, "notes": ["The gradients are for atoms at rest. Vzz is the tensor's principal value of largest size. A coupling is the size of eQVzz/h, for the isotope's tabulated quadrupole moment Q (Stone, IAEA, INDC(NDS)-0833, 2021).", "Spin–orbit coupling is left out, which can move the gradients at and beside In. In our tests it moved some heavy elements' by next to nothing, and Bi's in Bi₂Se₃ by over half.", "The gradients are those of the magnetic state, whose order, uneven filling of the orbitals or slight distortion can give a site a gradient or an asymmetry that the structure's symmetry forbids. Where it makes a site's atoms differ, the largest is given. An NQR line leaves out the hyperfine field of that order, which would split it."], "caution": "Some of these results are doubtful; see the notes after them.", "structure": {"cell": {"a": 5.533, "c": 6.944}, "sites": [["La", "2a", 0, 0, 0], ["Y", "2c", "1/3", "2/3", 0.25], ["In", "2d", "1/3", "2/3", 0.75]], "relaxed_in": "r²SCAN", "starting_structure": "a calculated one from the Alexandria database"}, "values": {"sites": {"La": {"Vzz_1e21_V_per_m2": 7.65, "asymmetry": 0.0, "isotope": "139La", "quadrupole_coupling_size_MHz": 38.1, "highest_NQR_line_MHz": 8.16}, "Y": {"Vzz_1e21_V_per_m2": 1.59, "asymmetry": 0.0}, "In": {"Vzz_1e21_V_per_m2": 2.37, "asymmetry": 0.0, "Vzz_axis": "along c (towards a neighbouring Y)", "isotope": "115In", "quadrupole_coupling_size_MHz": 44.3, "highest_NQR_line_MHz": 7.38}}}, "ground_state": {"method": "r²SCAN", "program": "dft", "energy_above_hull_meV_per_atom": 26, "magnetic_order": "ferromagnetic"}, "notes_on_the_results": {"notes": ["By Löwdin's projections, In's p orbital along the axis of Vzz holds 0.87 electrons, and the two across it 0.87 each on average. These counts move charge from anions to cations, so they compare only between sites with like neighbours, and to about 0.03 electron. In our tests an imbalance of under 0.2 electron followed the gradient poorly.", "At La and Y, a coarser mesh of k-points may change the gradient by up to a quarter, or by 0.04 × 10²¹ V/m² where it is small.", "The remaining notes are on the crystal's structure and ground state.", "DFT often gives a metal weak moments that the real one lacks, so this one's may not be real."]}, "run_times": {"this_property": ["r²SCAN single point with electric field gradients, 2 runs (6 atoms, spin-polarised): 29 s (1,296 k-points) and 47 s (2,700 k-points) on 16 vCPUs (AMD EPYC).", "r²SCAN single point (6 atoms, 700 k-points, spin-polarised): 46 s on 4 vCPUs (AMD EPYC).", "Together these used 23 vCPU-minutes."]}}